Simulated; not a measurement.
{"formula": "IrGa", "space_group": "P2_13", "property": "electric field gradients and quadrupole couplings", "method": {"name": "r²SCAN", "program": "dft", "known_error": "These runs use's own PAW data, which differ from the ground state's."}, "notes": ["The gradients are for atoms at rest. Vzz is the tensor's principal value of largest size. A coupling is the size of eQVzz/h, for the isotope's tabulated quadrupole moment Q (Stone, IAEA, INDC(NDS)-0833, 2021).", "Spin–orbit coupling is left out, which can move the gradients at and beside Ir. In our tests it moved some heavy elements' by next to nothing, and Bi's in Bi₂Se₃ by over half."], "caution": "Some of these results are doubtful; see the notes after them.", "values": {"sites": {"Ir": {"Vzz_1e21_V_per_m2": 14.6, "asymmetry": 0.0, "Vzz_axis": "along ⟨111⟩ (towards a neighbouring Ga)", "isotope": "191Ir", "quadrupole_coupling_size_MHz": 288, "highest_NQR_line_MHz": 144}, "Ga": {"Vzz_1e21_V_per_m2": -6.72, "asymmetry": 0.0, "isotope": "69Ga", "quadrupole_coupling_size_MHz": 27.8, "highest_NQR_line_MHz": 13.9}}}, "structure": {"cell": {"a": 4.86}, "sites": [["Ir", "4a", 0.361, 0.361, 0.361], ["Ga", "4a", 0.6579, 0.6579, 0.6579]], "relaxed_in": "r²SCAN", "starting_structure": "a calculated one from the Alexandria database"}, "ground_state": {"method": "r²SCAN", "program": "dft", "energy_above_hull_meV_per_atom": 20, "magnetic_order": "none"}, "notes_on_the_results": {"notes": ["Among the atoms of Ir, Vzz lies along 4 different directions.", "By Löwdin's projections in the DFT code, Ir's d orbitals hold 8.10 electrons, and dxy + dx²−y² − (dxz + dyz)/2 − dz² is +0.15, with z along the axis of Vzz. These counts move charge from anions to cations, so they compare only between sites with like neighbours, and to about 0.03 electron. A positive imbalance makes Vzz more positive, but uneven p orbitals, which aren't counted, often outweigh it.", "The gradient at Ir is less sure than the known error says.", "At Ga, a coarser mesh of k-points may change the gradient by up to a quarter, or by 0.04 × 10²¹ V/m² where it is small.", "The remaining notes are on the crystal's structure and ground state.", "The crystal lies 20 meV per atom above another structure of this formula, one built by analogy with a form of ZrIr, in space group C2/m.", "Another structure of this formula, a measured one (COD 1523837) in space group Pm-3m, lies 9 meV per atom below the crystal.", "Spin–orbit coupling takes the ground state's density of states at the Fermi level from 0.32 to 0.44 per eV per atom."]}, "run_times": {"this_property": ["r²SCAN single point with electric field gradients (8 atoms, 3,456 k-points): 83 s on 4 vCPUs (Intel Xeon).", "r²SCAN single point with electric field gradients on a coarser k-mesh as a check (8 atoms, 13×13×13 k-mesh): 15 s on 4 vCPUs (Intel Xeon).", "r²SCAN single point (8 atoms, 686 k-points): 24 s on 4 vCPUs (Intel Xeon).", "Together these used 8.1 vCPU-minutes."]}}